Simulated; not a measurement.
{"formula": "Li2LaCeS4", "space_group": "P2/m", "property": "Bader charges", "method": {"name": "r²SCAN, with Bader's analysis of the density", "program": "our DFT code", "known_error": "In our tests on over 100 crystals, our DFT code's and VASP's mean charges of an element differed by 0.01 e in the median, and by about 0.3 e at most, in perchlorates, where our DFT code's match a calculation with all the electrons."}, "notes": ["A Bader charge is not an oxidation state: in a salt it's usually smaller, and in an alloy it also counts how the atoms share the space.", "Our own script averages the atoms' charges, and gives any maximum of the density on a bond between two like atoms of a non-metal or metalloid to those atoms.", "The remaining notes are on the crystal's structure and ground state.", "r²SCAN leaves the 4f electron of trivalent Ce at the Fermi level, which can make an insulator a metal. A partly filled 4f shell has several states in r²SCAN, and a calculation can end in one that is up to 0.1 eV per atom above the lowest.", "Beside the open 4f shell of trivalent Ce, Eu or Yb, the gap in r²SCAN usually opens at the 4f levels, and was 4 to 8 times too narrow in our tests on five oxides.", "r²SCAN can choose the wrong magnetic order, or give one to a crystal that really has none."], "caution": "The crystal's structure or ground state is in some doubt; see the notes after the results.", "values": {"mean_charges_e": {"Li": 0.92, "La": 1.9, "Ce": 1.87, "S": -1.4}, "mean_basin_volumes_Å3": {"Li": 4.2, "La": 20.7, "Ce": 20.1, "S": 33.6}}, "structure": {"cell": {"a": 6.644, "b": 4.133, "c": 7.159, "beta": 111.07}, "sites": [["Li", "1a", 0, 0, 0], ["Li", "1f", 0, 0.5, 0.5], ["La", "1e", 0.5, 0.5, 0], ["Ce", "1g", 0.5, 0, 0.5], ["S", "2m", 0.2434, 0, 0.7449], ["S", "2n", 0.244, 0.5, 0.2506]], "relaxed_in": "r²SCAN", "starting_structure": "a calculated one from the Alexandria database"}, "ground_state": {"method": "r²SCAN", "program": "our DFT code", "energy_above_hull_meV_per_atom": 52, "magnetic_order": "ferromagnetic", "kind_of_order_is_decided_in_this_method": false}, "notes_on_the_results": {"notes": ["The remaining notes are on the crystal's structure and ground state.", "The magnetic order is undecided, since the lowest states are too close to rank with confidence.", "The gap depends on the order: in r²SCAN and on the same k-points, another state, with opposed spins and no net moment, has a gap that is 0.08 eV wider."]}, "run_times": {"this_property": ["Our DFT code, r²SCAN single point with Bader charges (8 atoms, 240 k-points, spin-polarised): 28 s on 16 vCPUs (Intel Xeon)."]}}